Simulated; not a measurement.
{"formula": "Lu3Ir2Hg", "space_group": "P4/mmm", "property": "magnetic ground state among collinear orders", "method": {"name": "r²SCAN", "program": "dft", "known_error": "On metals with no moment on V to Ni or in an f shell in our tests, it told rightly whether a magnet has a net moment or is an antiferromagnet in 4 of 7, gave moments to 7 of 18 that have no magnetic order, and made weak magnets' moments several times too large. Its competing phases and elements may have used any of our builds. Put on one zero, their energies agreed within 0.13 meV per atom in nine of ten, but about one magnetic run in fifty ended in another state."}, "notes": ["The moments are spins alone, and a site's is that within a sphere whose radius is about 0.4 of its atom's shortest bond.", "The values with spin–orbit coupling rest on a further run, with no atom moved and the spins started along c. All the others leave it out."], "caution": "Some of these results are doubtful; see the notes after them.", "structure": {"cell": {"a": 3.346, "c": 10.852}, "sites": [["Lu", "1a", 0, 0, 0], ["Lu", "2g", 0, 0, 0.3083], ["Ir", "2h", 0.5, 0.5, 0.1585], ["Hg", "1d", 0.5, 0.5, 0.5]], "relaxed_in": "r²SCAN", "starting_structure": "a calculated one from the Alexandria database"}, "values": {"magnetic_order": "antiferromagnetic", "kind_of_order_is_decided_in_this_method": false, "net_moment_μB_per_formula_unit": 0.0, "site_moments_μB": {"Ir": [0.11, -0.11]}, "with_spin_orbit": {"sizes_of_spin_moments_μB": {"Ir": 0.17}}, "without_it_on_the_same_k_points": {"sizes_of_spin_moments_μB": {"Ir": 0.19}}, "list_of_orders": [{"order": "the ground state's order (spins opposed in all of the Ir–Ir pairs at 3.44 Å and none at 7.41 Å)", "energy_meV_per_magnetic_atom": -0.8}, {"order": "spins opposed in all of the Ir–Ir pairs at 3.44 Å and all at 7.41 Å", "energy_meV_per_magnetic_atom": -0.5}, {"order": "parallel spins", "energy_meV_per_magnetic_atom": 0}, {"order": "spins opposed in none of the Ir–Ir pairs at 3.44 Å and all at 7.41 Å", "energy_meV_per_magnetic_atom": 0.2}]}, "ground_state": {"method": "r²SCAN", "program": "dft", "energy_above_hull_meV_per_atom": 0}, "notes_on_the_results": {"notes": ["By their coarse meshes of k-points, the list's energies can be several meV off.", "The magnetic order is undecided, since the lowest states are too close to rank with confidence. The values are for one of them. Spins are parallel out to 3.35 Å, and opposed in all of the Ir–Ir pairs at 3.44 Å and in none at 4.73 Å. The spins form (001) layers 3.4 to 7.4 Å apart, two up and two down. Only some starts reach its moments, and DFT often gives such a metal moments that the real one lacks, so this one's may not be real.", "This is the lowest state found from 13 collinear starts. The list's distances and energies, per Ir, are from rougher runs with fewer k-points, on the structure relaxed from parallel spins. With the full k-points, and relaxed only where that promised a gain, this state lies 0.4 meV per Ir below parallel spins. Relaxing this order promised next to no gain, so its structure is the one to which the parallel start relaxed. The list leaves out the state without moments, which lies at +3.7."]}}